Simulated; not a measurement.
{"formula": "Nb4Ir5Al", "space_group": "P4/mmm", "property": "plasma frequency and Fermi velocity", "method": {"name": "r²SCAN", "program": "The DFT code and BoltzTraP2 26.3.1", "known_error": "In our tests on 28 metals, its plasma frequencies missed the measured ones by 13% in the median and were mostly too high, most of all in the magnets Fe and FeSn, at 1.7 and 2.6 times the measured."}, "notes": ["BoltzTraP2 interpolated the bands from 867 irreducible k-points. The sums over the Fermi surface are at 300 K, without spin–orbit coupling. The plasma frequency is Drude's, unscreened. All electrons are taken to have one mean free path λ, which isn't calculated. Correlations that make electrons heavier are left out."], "values": {"plasma_frequency_eV": 6.59, "rms_fermi_velocity_1e5_m_per_s": 6.24, "resistivity_times_mean_free_path_1e-16_ohm_m2": 7.69, "lowest_plasma_frequency_eV": 5.4, "highest_plasma_frequency_eV": 7.11, "resistivity_times_mean_free_path_along_best_axis_1e-16_ohm_m2": 6.37, "resistivity_times_mean_free_path_along_worst_axis_1e-16_ohm_m2": 13.1}, "structure": {"cell": {"a": 2.88, "c": 18.527}, "sites": [["Nb", "2g", 0, 0, 0.1035], ["Nb", "2g", 0, 0, 0.3114], ["Ir", "1c", 0.5, 0.5, 0], ["Ir", "2h", 0.5, 0.5, 0.2069], ["Ir", "2h", 0.5, 0.5, 0.4146], ["Al", "1b", 0, 0, 0.5]], "relaxed_in": "r²SCAN", "starting_structure": "a calculated one from the Alexandria database"}, "ground_state": {"method": "r²SCAN", "program": "dft", "energy_above_hull_meV_per_atom": 5, "magnetic_order": "none"}, "notes_on_the_results": {"notes": ["The plasma frequency is 7.11 eV in the ab plane and 5.40 along c, with a root mean square of 6.59. On their own k-mesh, these sums have 0.66 states per eV and atom at the Fermi level.", "The resistivity times λ is 6.37 × 10⁻¹⁶ Ω m² in the ab plane and 13.1 along c, with a harmonic mean of 7.69."]}, "run_times": {"this_property": ["r²SCAN single point with band energies (10 atoms, 392 k-points, bands at 70 k-points): 10 s on 4 vCPUs (AMD EPYC).", "r²SCAN single point with band energies, 6 runs (10 atoms, 392 k-points): from 13 s (bands at 161 k-points) to 25 s (bands at 867 k-points) on 16 vCPUs (AMD EPYC), summing to 1.9 min.", "BoltzTraP2, band interpolation and Boltzmann transport, 4 runs (10 atoms): from 19 s (14 bands, 70 irreducible k-points) to 25 s (14 bands, 867 irreducible k-points) on 4 vCPUs (Intel Xeon), summing to 88 s.", "Together these used 37 vCPU-minutes."]}}